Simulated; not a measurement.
{"formula": "Nb2VZn", "space_group": "P4/mmm", "property": "electric field gradients and quadrupole couplings", "method": {"name": "r²SCAN", "program": "dft", "known_error": "In our tests on 74 crystals, 83 quadrupole couplings of various elements lay typically 10% from the measured ones, and within 25% four times in five, though small ones can be far off."}, "notes": ["The gradients are for atoms at rest. Vzz is the tensor's principal value of largest size. A coupling is the size of eQVzz/h, for the isotope's tabulated quadrupole moment Q (Stone, IAEA, INDC(NDS)-0833, 2021)."], "caution": "Some of these results are doubtful; see the notes after them.", "values": {"sites": {"Nb": {"Vzz_1e21_V_per_m2": 4.23, "asymmetry": 0.0, "Vzz_axis": "along c (towards a neighbouring Nb)", "isotope": "93Nb", "quadrupole_coupling_size_MHz": 32.7, "highest_NQR_line_MHz": 5.45}, "V": {"Vzz_1e21_V_per_m2": 1.59, "asymmetry": 0.0, "isotope": "51V", "quadrupole_coupling_size_MHz": 2.0, "highest_NQR_line_MHz": 0.428}, "Zn": {"Vzz_1e21_V_per_m2": -2.04, "asymmetry": 0.0, "isotope": "67Zn", "quadrupole_coupling_size_MHz": 6.02, "highest_NQR_line_MHz": 1.81}}}, "structure": {"cell": {"a": 3.25, "c": 5.997}, "sites": [["Nb", "2g", 0, 0, 0.242], ["V", "1c", 0.5, 0.5, 0], ["Zn", "1d", 0.5, 0.5, 0.5]], "relaxed_in": "r²SCAN", "starting_structure": "a calculated one from the Alexandria database"}, "ground_state": {"method": "r²SCAN", "program": "dft", "energy_above_hull_meV_per_atom": 92, "magnetic_order": "none"}, "notes_on_the_results": {"notes": ["By Löwdin's projections, Nb's d orbitals hold 4.61 electrons, and dxy + dx²−y² − (dxz + dyz)/2 − dz² is +0.01, with z along the axis of Vzz. These counts move charge from anions to cations, so they compare only between sites with like neighbours, and to about 0.03 electron. A positive imbalance makes Vzz more positive, but uneven p orbitals, which aren't counted, often outweigh it.", "At V and Zn, a coarser mesh of k-points may change the gradient by up to a quarter, or by 0.04 × 10²¹ V/m² where it is small."]}, "run_times": {"this_property": ["r²SCAN single point with electric field gradients (4 atoms, 14,976 k-points): 23 s on 16 vCPUs (Intel Xeon).", "r²SCAN single point with electric field gradients (4 atoms, 6,084 k-points): 43 s on 4 vCPUs (Intel Xeon).", "r²SCAN single point (4 atoms, 3,200 k-points): 32 s on 4 vCPUs (Intel Xeon).", "Together these used 11 vCPU-minutes."]}}